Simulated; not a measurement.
{"step": "star-C4* → CCC* + C*", "abbreviations": {"star-C4": "three bare carbon atoms around a fourth, C4"}, "face": "Mo(110)", "about": "Part of a survey of atoms and small clusters of C, B, Si and P, some with N or O, which a precursor or co-reactant might leave in the thermal atomic layer deposition of Mo on itself. The slab was cut from the crystal at rev-vdW-DF2's lattice (a = 3.149 Å), and is 6.7 Å thick, with its lowest 50% of atoms held. In rev-vdW-DF2's tests of this slab with Cl, CO and an adatom, a finer k-mesh than the energies' moved an energy of adsorption by up to 0.03 eV (1.5%), a wider cell (where the site was the same) by 0.02 eV (0.8%), and more held layers by 0.02 eV (0.9%), where the percentages are of those energies' mean size. ", "method": "Plane-wave PAW DFT in our DFT code. rev-vdW-DF2 made the structures and vibrations, from starts that learned potentials proposed, and r²SCAN+rVV10, optB88-vdW and RPBE are single points on those structures. optB88-vdW is close kin to rev-vdW-DF2, so their agreement shows little, and RPBE has no dispersion, so it binds large fragments too weakly. A star marks what is adsorbed. Each fragment is alone in its cell on a clean face, where a film that grows is crowded and rough. Energies are electronic, with no zero-point energy unless they say so. The slab is Mo64, with its lowest 32 atoms held, in a cell of 1.12 nm² by 22.5 Å, with a dipole correction. Its k-mesh is 2×2 shifted for structures and 3×3 for energies, which are extrapolated from a Gaussian smearing of 0.2 eV. Each energy had a search for lower electronic states. rev-vdW-DF2's also tested for a magnet, and the other methods have spin only where it found one. Wavenumbers are with the slab held still, so by the reduced mass the stretch of a bond to one of its atoms is too low, by up to about half where that atom is much the lighter. Reactants and products are each at their lowest found, and apart, from runs that aren't among those timed here. Atoms count as bonded within 1.22 times the sum of their covalent radii plus 0.1 Å, and hollows of different stacking aren't told apart.", "search": "The learned potential PET-MAD began 18 scans and 40 guesses with the bonds half made, and refined the lowest, which it also tried at 24 other places. Another learned potential climbed from 32 copies of the lowest tops. DFT tried 2 of the lowest paths, and a lower one may exist. Moves between sites and conformers are taken to be faster than the step. One calculator jumped between all these structures, which is the likely cause of any warning on its trajectory's energy.", "known_errors": ["Against 15 barriers of small molecules on Ru, Rh, Ir and NiAl, derived from measurements (three are those of functionals that match molecular beams, one of them RPBE), the mean absolute error was 0.41 eV (46% of the mean size) in rev-vdW-DF2, 0.50 (55%) in r²SCAN+rVV10, 0.35 (39%) in optB88-vdW and 0.16 (18%) in RPBE. On average rev-vdW-DF2 put the 7 from the gas 0.56 eV (77%) too low, the 5 splittings on the surface 0.29 eV (31%) too low and the 3 recombinations 0.28 eV (22%) too high. In rev-vdW-DF2, 29 differences between them of over 0.2 eV (0.87 on average) were 58% off, and 86% had the right sign. So rev-vdW-DF2 missed our pass mark (0.2 eV and 25%, with differences under 50% off and 85% right in sign). RPBE met it. Trends between faces are barely tested. No measured case had a halogen, a precursor or a large ligand, or was on Mo or a silicide.", "No measured case had B, Si, P, a bare cluster or a C–C scission, and the error in an energy of formation grows with each atom.", "A random 162 steps were searched again on PET-MAD alone, about three times as hard and from another seed. In rev-vdW-DF2 its top was over 0.1 eV lower (about 14% of a typical barrier) in 24, and that much higher in 11. Only 10 of the lower ones were converged saddles that lead to the products, and those were at most 0.5 eV lower.", "As a test of the program alone, VASP made r²SCAN+rVV10 single points on the same structures for 1099 steps of smaller fragments without spin. Its barriers differed from our DFT code's by a mean 0.004 eV (0.6% of their mean size), and by at most 0.03."], "outcome": "The top is a saddle that was converged on DFT's forces, with a negative curvature along its mode. DFT relaxations from its two sides gave the structures before and after it. Those could stop at 0.05 eV/Å, so either may be a shelf and no true minimum.", "top_above_the_reactants_eV": {"rev-vdW-DF2": 0.29, "r²SCAN+rVV10": 0.27, "optB88-vdW": 0.28, "RPBE": 0.3, "range": "0.03 eV, 11% of their mean size (0.02 eV without RPBE)"}, "reaction_energy_eV": {"rev-vdW-DF2": -1.58, "r²SCAN+rVV10": -1.75, "optB88-vdW": -1.57, "RPBE": -1.46, "range": "0.29 eV, 18% of their mean size (0.18 eV without RPBE)", "signs": "agree"}, "rates": {"about": "By transition-state theory, at kT/h over the highest in free energy of the top and the two sides, with no tunnelling, diffusion or count of equivalent paths. Where two fragments meet, a constant is per site, and is to be multiplied by both coverages. The adsorbate's atoms vibrate harmonically on a rigid slab, with imaginary modes and those under 50 cm⁻¹ raised to that, which understates the entropy of what is loosely bound.", "°C": [200, 300, 400], "forward": {"rev-vdW-DF2_zero_point_change_to_the_top_eV": -0.04, "rev-vdW-DF2_prefactor_over_the_top_at_300_°C_per_s": "9.9e+12", "log10_rate_constant_per_s": {"rev-vdW-DF2": [10.3, 10.8, 11.2], "r²SCAN+rVV10": [10.5, 11.0, 11.3], "optB88-vdW": [10.3, 10.9, 11.2], "RPBE": [10.1, 10.7, 11.1], "range": [0.4, 0.3, 0.2], "range_without_RPBE": [0.2, 0.2, 0.1]}}, "backward": {"rev-vdW-DF2_zero_point_change_to_the_top_eV": -0.04, "rev-vdW-DF2_prefactor_over_the_top_at_300_°C_per_s": "7.4e+12", "log10_rate_constant_per_s": {"rev-vdW-DF2": [-6.6, -3.2, -0.8], "r²SCAN+rVV10": [-8.2, -4.5, -1.9], "optB88-vdW": [-6.4, -3.0, -0.6], "RPBE": [-5.4, -2.2, 0.1], "range": [2.8, 2.3, 2.0], "range_without_RPBE": [1.8, 1.5, 1.3]}}}, "in_rev-vdW-DF2": {"apart": {"star-C4*": "C to 3 Mo (×4)", "C*": "C to 5 Mo", "CCC*": "C to 3 Mo (×3)"}, "along_the_path": {"before": {"eV_against_the_top_on_the_structures_mesh": -0.29, "parting_C2–C3_Å": 1.5, "bonded": "C to 3 Mo (×4)"}, "top": {"eV_against_the_top_on_the_structures_mesh": 0.0, "parting_C2–C3_Å": 1.91, "bonded": "C to 3 Mo (×4)"}, "after": {"eV_against_the_top_on_the_structures_mesh": -1.66, "parting_C2–C3_Å": 3.29, "bonded": "C to 3 Mo (×2); C to 2 Mo; C to 5 Mo"}}, "at_the_top": {"bonds_to_the_slab_Å": {"C1–Mo(s)": [2.1, 2.18, 2.21], "C2–Mo(s)": [2.29, 2.29, 2.64], "C3–Mo(s)": [2.02, 2.04, 2.21], "C4–Mo(s)": [2.1, 2.14, 2.15]}, "own_bonds_Å": {"C1–C2": 1.42, "C2–C3": 1.91, "C2–C4": 1.44}, "bader_charge_e": -2.61, "bader_charges_e": {"C1": -0.74, "C2": -0.2, "C3": -0.92, "C4": -0.76}, "work_function_eV": {"clean": 4.84, "with_it": 5.13}, "d_band_centre_of_the_bonded_atoms_when_clean_eV": -0.21, "largest_move_of_a_slab_atom_Å": 0.23, "wavenumbers_cm-1": "406i 277 324 380 427 435 514 531 542 578 937 1155", "structure_Å": "C1 0.00 0.00 1.41; C2 0.09 1.40 1.64; C3 1.77 2.25 1.30; C4 -0.90 2.42 1.37; Mo(s) -0.34 -1.66 0.19; Mo(s) -1.42 0.86 0.01; Mo(s) 1.55 0.71 0.01; Mo(s) 0.42 3.47 0.04; Mo(s) 3.12 3.26 0.17; Mo(s) -2.29 3.43 0.17"}}, "run_times": ["a search for a fragment's poses with the learned potential PET-MAD (68 atoms): 314 s on 16 vCPUs (AMD EPYC).", "a search for a step's saddles with the learned potential PET-MAD (68 atoms): 439 s on 16 vCPUs (AMD EPYC).", "rev-vdW-DF2 search for a saddle and its ends in our DFT code, with the learned potential PET-MAD choosing the steps (68 atoms): 450 s on 16 vCPUs (AMD EPYC).", "rev-vdW-DF2 relaxation of a slab in our DFT code (64 atoms): 29 s on 16 vCPUs (AMD EPYC).", "rev-vdW-DF2 single point on a slab in our DFT code, with a search for lower electronic states, 3 runs (64 to 68 atoms): 19 to 286 s each on 16 vCPUs (AMD EPYC).", "r²SCAN+rVV10 single point on a slab in our DFT code, with a search for lower electronic states, 2 runs (64 to 68 atoms): 123 to 456 s each on 16 vCPUs (AMD EPYC, Intel Xeon).", "optB88-vdW single point on a slab in our DFT code, with a search for lower electronic states, 2 runs (64 to 68 atoms): 37 to 87 s each on 16 vCPUs (AMD EPYC).", "RPBE single point on a slab in our DFT code, with a search for lower electronic states, 2 runs (64 to 68 atoms): 32 to 40 s each on 16 vCPUs (AMD EPYC).", "searches for saddles and their ends with a learned potential, and not DFT (68 atoms): 10 s on one shared H100.", "rev-vdW-DF2 force constants of an adsorbate by finite differences in our DFT code (68 atoms): 291 s on 16 vCPUs (AMD EPYC)."]}